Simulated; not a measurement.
{"formula": "La15YMg4", "space_group": "P4/mmm", "property": "relaxed structure and formation energy", "method": {"name": "r²SCAN", "program": "dft", "known_error": "On alloys and other crystals with few anions or none in our tests, it missed measured formation enthalpies by 0.05 eV per atom and volumes by 1.5% on average. Its competing phases and elements may have used any of our builds. Put on one zero, their energies agreed within 0.13 meV per atom in nine of ten, but about one magnetic run in fifty ended in another state."}, "notes": ["The hull is built from a list of measured and predicted phases of these elements, in the same method. Most of those were relaxed by a learned potential and then loosely by DFT, which in a few left the potential's cell as it was.", "In our tests the cohesive energies of 22 transition metals missed by 0.4 eV per atom on average, and a compound carries its elements' errors in proportion.", "The states at the Fermi level are averaged over about 0.1 eV.", "A label such as La1 counts that element's sites, in the structure's order.", "The formation energy is relative to double hcp La, hcp Y (ferromagnetic in r²SCAN, unlike the real metal; the moments lower that metal by about 40 meV per Y atom) and hcp Mg.", "Our list of phases has no other structure of this formula, so none was compared."], "caution": "Some of these results are doubtful; see the notes after them.", "values": {"formation_energy_eV_per_atom": -0.029, "energy_above_hull_meV_per_atom": 35, "cohesive_energy_eV_per_atom": 3.52, "band_gap_eV": 0.0, "states_at_fermi_level_per_eV_per_atom": 1.14, "unenhanced_sommerfeld_coefficient_mJ_per_K2_per_mol_of_atoms": 2.68, "density_g_per_cm3": 5.42, "volume_Å3_per_atom": 34.75, "magnetic_order": "antiferromagnetic", "kind_of_order_is_decided_in_this_method": true, "net_moment_μB_per_formula_unit": 0.0, "dimensions_of_bonding": 3, "is_polar": false, "nearest_neighbours_Å": {"La–La": 3.62, "La–Mg": 3.64, "La–Y": 3.66}, "neighbours": {"La1": "4 Y at 3.66 Å and 8 La at 3.73 Å [cuboctahedron]", "La2, La3, La4 and La6": "8 La at 3.62 to 3.69 Å and 4 Mg at 3.64 to 3.66 Å [cuboctahedron]", "La5": "8 La (4 at 3.66, 2 at 3.69 and 2 at 3.73 Å), 2 Mg at 3.67 Å and 2 Y at 3.73 Å [cuboctahedron]", "Y": "12 La (4 at 3.66 and 8 at 3.73 Å) [cuboctahedron]", "Mg1 and Mg2": "12 La at 3.64 to 3.67 Å [cuboctahedron]"}, "lowest_mixture_of_other_formulas": [{"formula": "La4Mg", "space_group": "I4/mmm", "share_of_atoms": 0.917, "formation_energy_eV_per_atom": -0.065, "structure_is_from": "the Materials Project"}, {"formula": "Y", "share_of_atoms": 0.05}, {"formula": "LaMg", "space_group": "Pm-3m", "share_of_atoms": 0.033, "formation_energy_eV_per_atom": -0.125, "structure_is_from": "the Materials Project"}], "energy_above_that_mixture_meV_per_atom": 35}, "structure": {"cell": {"a": 5.18, "c": 25.909}, "sites": [["La", "1a", 0, 0, 0], ["La", "2e", 0, 0.5, 0.5], ["La", "2g", 0, 0, 0.205], ["La", "2g", 0, 0, 0.4015], ["La", "4i", 0, 0.5, 0.1038], ["La", "4i", 0, 0.5, 0.3029], ["Y", "1c", 0.5, 0.5, 0], ["Mg", "2h", 0.5, 0.5, 0.2041], ["Mg", "2h", 0.5, 0.5, 0.4014]], "relaxed_in": "r²SCAN", "before_relaxation": {"source": "a calculated one from the Alexandria database", "space_group": "P4/mmm", "cell": {"a": 5.147, "c": 25.7}, "sites": [["La", "1a", 0, 0, 0], ["La", "2e", 0, 0.5, 0.5], ["La", "2g", 0, 0, 0.2015], ["La", "2g", 0, 0, 0.4011], ["La", "4i", 0, 0.5, 0.1022], ["La", "4i", 0, 0.5, 0.3018], ["Y", "1c", 0.5, 0.5, 0], ["Mg", "2h", 0.5, 0.5, 0.2031], ["Mg", "2h", 0.5, 0.5, 0.401]]}}, "notes_on_the_results": {"notes": ["DFT reaches this structure both by itself and after a learned potential has taken the relaxation's first steps. No distortion of lower symmetry was looked for, except any that an order of spins or orbitals brings, so the crystal may be unstable against one.", "DFT often gives a metal weak moments that the real one lacks, so this one's may not be real."]}, "run_times": {"relaxation_and_ground_state": ["The learned potential PET-MAD, first guess at the structure, which DFT may not use (20 atoms): 16 s on 4 vCPUs (AMD EPYC).", "r²SCAN single point, 4 runs (20 atoms): from 16 s (50 k-points, light settings) to 2.2 min (25 k-points, spin-polarised) on 4 vCPUs (Intel Xeon), summing to 4.0 min.", "r²SCAN single point, 16 runs: from 21 s (20 atoms, 50 k-points, spin-polarised, light settings) to 22 min (40 atoms, 200 k-points, spin-polarised) on 16 vCPUs (Intel Xeon), summing to 46 min.", "r²SCAN relaxation, 7 runs (spin-polarised): from 33 s (20 atoms, 32 k-points, 3 steps) to 8.5 min (40 atoms, 25 k-points, 4 steps) on 16 vCPUs, summing to 19 min.", "r²SCAN single point with band energies (40 atoms, 200 k-points, bands at 49 k-points, spin-polarised): 28 min on 16 vCPUs (Intel Xeon).", "Together these used 25 vCPU-hours."]}}